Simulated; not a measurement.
{"formula": "AuRhBr4", "space_group": "C2/c", "property": "relaxed structure and formation energy", "method": {"name": "r²SCAN+rVV10", "program": "our DFT code", "known_error": "On layered crystals in our tests, it missed measured formation enthalpies by 0.08 eV per atom and volumes by 1.9% on average. Its competing phases and elements may have used any of our builds. Put on one zero, their energies agreed within 0.13 meV per atom in nine of ten, but about one magnetic run in fifty ended in another state."}, "notes": ["A learned potential took the relaxation's first steps, and DFT finished it. No distortion of lower symmetry was looked for, except any that an order of spins or orbitals brings, so the crystal may be unstable against one.", "The values with spin–orbit coupling rest on a further run, with no atom moved. All the others leave it out. In our tests on six compounds, our DFT code and VASP differed by 0.01 eV per atom on average in the coupling's effect on the formation energy.", "The hull is built from a list of measured and predicted phases of these elements, in the same method. Most of those were relaxed by a learned potential and then loosely by DFT, which in a few left the potential's cell as it was.", "In our tests the cohesive energies of 22 transition metals missed by 0.4 eV per atom on average, and a compound carries its elements' errors in proportion.", "A label such as Br1 counts that element's sites, in the structure's order.", "The formation energy is relative to fcc Au, fcc Rh and solid Br₂.", "Our list of phases has no other structure of this formula, so none was compared.", "In our tests on compounds of Rh, Ir, Pd, Pt or Au with oxygen or a halogen, the gap in r²SCAN+rVV10 was typically 30 to 50% narrower than HSE06's, which may itself be too wide."], "values": {"formation_energy_eV_per_atom": -0.335, "energy_above_hull_meV_per_atom": 78, "cohesive_energy_eV_per_atom": 2.93, "band_gap_eV": 1.71, "gap_is_direct": false, "least_direct_gap_eV": 1.82, "density_g_per_cm3": 5.61, "volume_Å3_per_atom": 30.56, "magnetic_order": "none", "formation_energy_with_spin_orbit_eV_per_atom": -0.321, "band_gap_with_spin_orbit_eV": 1.67, "least_direct_gap_with_spin_orbit_eV": 1.78, "dimensions_of_bonding": 2, "is_polar": false, "nearest_neighbours_Å": {"Au–Br": 2.4, "Rh–Br": 2.49}, "neighbours": {"Au": "4 Br (2 at 2.40 and 2 at 3.21 Å, the nearest two 177° apart) [AuBr₄, with angles of 79, 99, 105 and 177°]", "Rh": "6 Br (4 at 2.49 and 2 at 2.50 Å) [RhBr₆ octahedron, angles 86 to 94°]", "Br1": "2 Rh at 2.49 Å (94° apart) and 1 Au at 3.21 Å", "Br2": "1 Au at 2.40 Å and 1 Rh at 2.50 Å (Au–Br–Rh 102°)"}, "shortest_distances_of_other_pairs_Å": {"Rh–Rh": 3.64, "Au–Rh": 3.82}, "lowest_mixture_of_other_formulas": [{"formula": "RhBr3", "space_group": "C2/m", "share_of_atoms": 0.667, "formation_energy_eV_per_atom": -0.563, "structure_is_from": "the Materials Project"}, {"formula": "AuBr3", "space_group": "P2_1/c", "share_of_atoms": 0.222, "formation_energy_eV_per_atom": -0.172, "structure_is_from": "the Materials Project"}, {"formula": "Au", "share_of_atoms": 0.111}], "energy_above_that_mixture_meV_per_atom": 78}, "structure": {"cell": {"a": 6.65, "b": 17.621, "c": 6.297, "beta": 96.2}, "sites": [["Au", "4e", 0, 0.1581, 0.25], ["Rh", "4e", 0, 0.552, 0.25], ["Br", "8f", 0.2125, 0.453, 0.449], ["Br", "8f", 0.2072, 0.3457, 0.9426]], "relaxed_in": "r²SCAN+rVV10", "before_relaxation": {"source": "a calculated one from the Alexandria database", "space_group": "C2/c", "cell": {"a": 7.048, "b": 18.092, "c": 6.456, "beta": 93.06}, "sites": [["Au", "4e", 0, 0.1488, 0.25], ["Rh", "4e", 0, 0.5506, 0.25], ["Br", "8f", 0.1977, 0.4533, 0.4387], ["Br", "8f", 0.2022, 0.3488, 0.9223]]}}, "notes_on_the_results": {"notes": ["Through its 4 Br, Au shares edges with 2 Rh, and corners with 2 Rh. Through its 6 Br, Rh shares edges with 2 Au and 2 Rh, and corners with 2 Au.", "The strongest bonds, judged by their lengths, form layers, and the shortest contact between those is Br–Br at 3.48 Å.", "No moments survive from a start with parallel spins.", "The band gap is indirect, from a point near k = (0.03, 0.08, −0.46) to the zone-boundary point k = (0, 1, 0). The least direct gap lies at a point near k = (0.01, 0.08, −0.39). Here k is in the reciprocal axes of the conventional cell."]}, "run_times": {"relaxation_and_ground_state": ["The learned potential PET-MAD, first guess at the structure, which DFT may not use (12 atoms): 9 s on 4 vCPUs (Intel Xeon).", "Our DFT code, r²SCAN+rVV10 single point, 2 runs (12 atoms): 11 s (20 k-points) and 20 s (24 k-points, spin-polarised) on 4 vCPUs (Intel Xeon).", "Our DFT code, r²SCAN+rVV10 relaxation, 3 runs (12 atoms): from 5 s (32 k-points, 2 steps) to 13 s (24 k-points, 8 steps) on 16 vCPUs (Intel Xeon), summing to 28 s.", "Our DFT code, r²SCAN+rVV10 single point with band energies, 3 runs (12 atoms, 32 k-points): from 5 s (bands at 34 k-points) to 13 s (bands at 65 k-points) on 16 vCPUs, summing to 25 s.", "Our DFT code, r²SCAN+rVV10+SOC single point with band energies (12 atoms, 20 k-points, bands at 13 k-points): 13 s on 16 vCPUs (Intel Xeon).", "Together these used 20 vCPU-minutes."]}}